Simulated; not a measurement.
{"formula": "C7H5CaNO5", "space_group": "P2_1/c", "property": "band gap", "method": {"name": "HSE06, without phonons or spin–orbit coupling, but for the values that name the coupling", "program": "dft", "known_error": "In our tests on crystals other than halides to which it gave 4 to 6 eV, HSE06 missed 14 measured band gaps by 0.4 eV on average, nearly always too narrow, and 28 edges of absorption by as much, either way."}, "notes": ["Coordinates of k are in the reciprocal axes of the conventional cell."], "structure": {"cell": {"a": 11.187, "b": 9.909, "c": 7.814, "beta": 105.36}, "sites": [["Ca", "4e", 0.0983, 0.1569, 0.4848], ["C", "4e", 0.1086, 0.6273, 0.7833], ["C", "4e", 0.2268, 0.1098, 0.1432], ["C", "4e", 0.2469, 0.61, 0.8159], ["C", "4e", 0.2995, 0.5076, 0.7364], ["C", "4e", 0.3252, 0.7086, 0.9127], ["C", "4e", 0.426, 0.5139, 0.7503], ["C", "4e", 0.4509, 0.7023, 0.9248], ["O", "4e", 0.0532, 0.5688, 0.8836], ["O", "4e", 0.0611, 0.7038, 0.6579], ["O", "4e", 0.1395, 0.1547, 0.2022], ["O", "4e", 0.2569, 0.1636, 0.0148], ["O", "4e", 0.2666, 0.0584, 0.6957], ["N", "4e", 0.5008, 0.6083, 0.8419], ["H", "4e", 0.2695, 0.0878, 0.8162], ["H", "4e", 0.2879, 0.7102, 0.4758], ["H", "4e", 0.3481, 0.0832, 0.6768], ["H", "4e", 0.4688, 0.0625, 0.1864], ["H", "4e", 0.5152, 0.7246, 0.5026]], "relaxed_in": "r²SCAN+rVV10", "starting_structure": "a measured one from the Crystallography Open Database"}, "values": {"band_gap_eV": 5.12, "gap_type": "direct", "valence_top_at": "zone-boundary point k = (0.5, 0, 0)", "conduction_bottom_at": "zone-boundary point k = (0.5, 0, 0)", "least_direct_gap_eV": 5.12, "band_gap_with_spin_orbit_eV": 5.12}, "ground_state": {"method": "r²SCAN+rVV10", "program": "dft", "energy_above_hull_meV_per_atom": 181, "band_gap_eV": 3.99, "magnetic_order": "none"}, "notes_on_the_results": {"notes": ["Spin–orbit coupling doesn't change the gap in r²SCAN on this structure, and so is taken not to change HSE06's."]}, "run_times": {"this_property": ["HSE06 single point with band energies (76 atoms, 6 k-points, bands at 7 k-points): 39 s on 32 vCPUs (AMD EPYC).", "r²SCAN single point, 2 runs (76 atoms): 10 s (12 k-points) and 17 s (48 k-points) on 16 vCPUs (AMD EPYC).", "r²SCAN single point with band energies, 2 runs (76 atoms, 12 k-points): 23 s (bands at 26 k-points) and 49 s (bands at 64 k-points) on 16 vCPUs (AMD EPYC).", "r²SCAN+SOC single point with band energies (76 atoms, 12 k-points, with a search for the band edges over many further k-points): 45 s on 16 vCPUs (AMD EPYC).", "Together these used 59 vCPU-minutes.", "Of these, the runs added for a study of the band edges with spin–orbit coupling (methods run: r²SCAN, r²SCAN+SOC) used 38 vCPU-minutes.", "A calculation may also rest on runs that weren't added for it."]}}